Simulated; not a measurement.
{"formula": "NaTl2SbCl6", "space_group": "P2_1/c", "property": "effective masses", "method": {"name": "r²SCAN+rVV10 without spin–orbit coupling or phonons, as the bare bands' conductivity masses, averaged over each edge's carriers at 300 K", "program": "The DFT code and BoltzTraP2 26.3.1"}, "notes": ["A carrier's mass is the harmonic mean over directions.", "The distance to the next band is the least at one k-point, among the states within 0.1 eV of the edge.", "Spin–orbit coupling on its heavy atoms can change the masses markedly.", "Coordinates of k are in the reciprocal axes of the conventional cell.", "The remaining notes are on the crystal's structure and ground state.", "Without spin–orbit coupling, the gap in r²SCAN+rVV10 of a halide of Tl or Pb is typically about 10% too narrow.", "With spin–orbit coupling a gap in r²SCAN+rVV10 is usually too narrow, so it needn't be nearer the real one than the gap without."], "caution": "Some of these results are doubtful; see the notes after them.", "structure": {"cell": {"a": 7.057, "b": 7.611, "c": 12.543, "beta": 123.6}, "sites": [["Na", "2a", 0, 0, 0], ["Tl", "4e", 0.2225, 0.078, 0.7505], ["Sb", "2d", 0.5, 0, 0.5], ["Cl", "4e", 0.1466, 0.1867, 0.4579], ["Cl", "4e", 0.2768, 0.7001, 0.4583], ["Cl", "4e", 0.3425, 0.0143, 0.2531]], "relaxed_in": "r²SCAN+rVV10", "starting_structure": "a calculated one from the Open Quantum Materials Database"}, "values": {"electron_mass_mₑ": 1.0, "electron_masses_by_direction_mₑ": {"along b": 0.75, "at 7° from the normal to the bc plane": 1.1, "at 7° from c": 1.5}, "electron_density_of_states_mass_mₑ": 1.1, "effective_density_of_conduction_states_at_300_K_per_cm3": 2.9e+19, "conduction_bottom_at": "zone-boundary point k = (0.5, 0, 0)", "distance_to_the_next_conduction_band_eV": 0.02, "hole_mass_mₑ": 5.2, "hole_masses_by_direction_mₑ": {"at 12° from the normal to the ab plane": 3.9, "along b": 4.4, "at 12° from a": 11}, "hole_density_of_states_mass_mₑ": 7.4, "effective_density_of_valence_states_at_300_K_per_cm3": 5.1e+20, "valence_top_at": "near k = (0, 0.26, 0)", "distance_to_the_next_valence_band_eV": 0.0}, "ground_state": {"method": "r²SCAN+rVV10", "program": "dft", "energy_above_hull_meV_per_atom": 18, "magnetic_order": "none"}, "notes_on_the_results": {"on_the_method": {"known_error": "We have no test on bands as narrow as its holes', whose masses depend strongly on the functional, and whose real carriers often hop as small polarons."}}, "run_times": {"this_property": ["r²SCAN+rVV10 single point with band energies, 6 runs (20 atoms, 24 k-points): from 9 s (bands at 33 k-points) to 31 s (bands at 320 k-points) on 16 vCPUs (AMD EPYC), summing to 2.0 min.", "r²SCAN+rVV10 single point with band energies (20 atoms, 24 k-points, bands at 1 k-point): 20 s on 4 vCPUs (Intel Xeon).", "BoltzTraP2, band interpolation and Boltzmann transport (20 atoms, 6 bands, 521 irreducible k-points): 14 s on 4 vCPUs (AMD EPYC).", "Together these used 34 vCPU-minutes."]}}